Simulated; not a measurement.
{"formula": "Ni6PtCu5", "space_group": "Immm", "property": "Bader charges", "method": {"name": "r²SCAN, with Bader's analysis of the density", "program": "our DFT code", "known_error": "In our tests on over 100 crystals, our DFT code's and VASP's mean charges of an element differed by 0.01 e in the median, and by about 0.3 e at most, in perchlorates, where our DFT code's match a calculation with all the electrons."}, "notes": ["Sites are numbered by element in the order of the structure's list, and are given only where an element's atoms differ by 0.05 e or more.", "A Bader charge is not an oxidation state: in a salt it's usually smaller, and in an alloy it also counts how the atoms share the space.", "Our own script averages the atoms' charges, and gives any maximum of the density on a bond between two like atoms of a non-metal or metalloid to those atoms.", "Electrons between the atoms, as in an electride, count as an atom's unless the density has a maximum there.", "The values leave out spin–orbit coupling.", "The remaining notes are on the crystal's structure and ground state.", "r²SCAN can give a metal moments that are too large, or that the real one lacks, and can choose the wrong order."], "structure": {"cell": {"a": 3.552, "b": 7.152, "c": 10.672}, "sites": [["Ni", "4g", 0, 0.2548, 0], ["Ni", "8l", 0, 0.2482, 0.3317], ["Pt", "2b", 0, 0.5, 0.5], ["Cu", "2c", 0.5, 0.5, 0], ["Cu", "4i", 0, 0, 0.1721], ["Cu", "4j", 0.5, 0, 0.3344]], "relaxed_in": "r²SCAN", "starting_structure": "a calculated one from the Alexandria database"}, "values": {"mean_charges_e": {"Ni": 0.05, "Pt": -0.65, "Cu": 0.07}, "charges_of_unlike_sites_e": {"Ni1": 0.08, "Ni2": 0.03, "Cu1": 0.03, "Cu2": 0.13, "Cu3": 0.04}, "mean_basin_volumes_Å3": {"Ni": 10.9, "Pt": 16.5, "Cu": 10.7}}, "ground_state": {"method": "r²SCAN", "program": "our DFT code", "energy_above_hull_meV_per_atom": 85, "magnetic_order": "ferromagnetic"}, "run_times": {"this_property": ["Our DFT code, r²SCAN single point with Bader charges (12 atoms, 768 k-points, spin-polarised): 1.8 min on 16 vCPUs (Intel Xeon)."]}}